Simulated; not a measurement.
{"step": "CHC(O)O* + O* → CC(O)O* + OH*", "face": "Mo(321)", "about": "Part of a network of reactions for the thermal atomic layer deposition of Mo on itself. The slab was cut from the crystal at rev-vdW-DF2's lattice (a = 3.149 Å), and is 8.2 Å thick, with its lowest 45% of atoms held. It has narrow (110) terraces, between close-packed steps. In rev-vdW-DF2's tests of this slab with Cl, CO and an adatom, a finer k-mesh than the energies' moved an energy of adsorption by up to 0.02 eV (0.9%), a wider cell (where the site was the same) by 0.010 eV (0.5%), and more held layers by 0.007 eV (0.4%), where the percentages are of those energies' mean size.", "method": "Plane-wave PAW DFT in our DFT code. rev-vdW-DF2 made the structures and vibrations, from starts that learned potentials proposed, and r²SCAN+rVV10, optB88-vdW and RPBE are single points on those structures. optB88-vdW is close kin to rev-vdW-DF2, so their agreement shows little, and RPBE has no dispersion, so it binds large fragments too weakly. A star marks what is adsorbed. Each fragment is alone in its cell on a clean face, where a film that grows is crowded and rough. Energies are electronic, with no zero-point energy unless they say so. The slab is Mo66, with its lowest 30 atoms held, in a cell of 1.11 nm² by 22.5 Å, with a dipole correction. Its k-mesh is 2×2 shifted for structures and 3×3 for energies, which are extrapolated from a Gaussian smearing of 0.2 eV. Each energy had a search for lower electronic states. rev-vdW-DF2's also tested for a magnet, and the other methods have spin only where it found one. Wavenumbers are with the slab held still, so by the reduced mass the stretch of a bond to one of its atoms is too low, by up to about half where that atom is much the lighter. Reactants and products are each at their lowest found, and apart, from runs that aren't among those timed here. Atoms count as bonded within 1.22 times the sum of their covalent radii plus 0.1 Å, and hollows of different stacking aren't told apart.", "search": "The learned potential PET-MAD began 18 scans and 40 guesses with the bonds half made, and refined the lowest, which it also tried at 24 other places. Another learned potential climbed from 32 copies of the lowest tops. DFT tried 4 of the lowest paths, and a lower one may exist. Moves between sites and conformers are taken to be faster than the step. One calculator jumped between all these structures, which is the likely cause of any warning on its trajectory's energy.", "known_errors": ["Against 15 barriers of small molecules on Ru, Rh, Ir and NiAl, derived from measurements (three are those of functionals that match molecular beams, one of them RPBE), the mean absolute error was 0.41 eV (46% of the mean size) in rev-vdW-DF2, 0.50 (55%) in r²SCAN+rVV10, 0.35 (39%) in optB88-vdW and 0.16 (18%) in RPBE. On average rev-vdW-DF2 put the 7 from the gas 0.56 eV (77%) too low, the 5 splittings on the surface 0.29 eV (31%) too low and the 3 recombinations 0.28 eV (22%) too high. In rev-vdW-DF2, 29 differences between them of over 0.2 eV (0.87 on average) were 58% off, and 86% had the right sign. So rev-vdW-DF2 missed our pass mark (0.2 eV and 25%, with differences under 50% off and 85% right in sign). RPBE met it. Trends between faces are barely tested. No measured case had a halogen, a precursor or a large ligand, or was on Mo or a silicide.", "A random 162 steps were searched again on PET-MAD alone, about three times as hard and from another seed. In rev-vdW-DF2 its top was over 0.1 eV lower (about 14% of a typical barrier) in 24, and that much higher in 11. Only 10 of the lower ones were converged saddles that lead to the products, and those were at most 0.5 eV lower.", "As a test of the program alone, VASP made r²SCAN+rVV10 single points on the same structures for 1099 steps of smaller fragments without spin. Its barriers differed from our DFT code's by a mean 0.004 eV (0.6% of their mean size), and by at most 0.03."], "outcome": "The top is a saddle that was converged on DFT's forces, with a negative curvature along its mode. DFT relaxations from its two sides gave the structures before and after it. Those could stop at 0.05 eV/Å, so either may be a shelf and no true minimum.", "top_above_the_reactants_eV": {"rev-vdW-DF2": 1.14, "r²SCAN+rVV10": 1.2, "optB88-vdW": 1.18, "RPBE": 1.17, "range": "0.06 eV, 5% of their mean size (0.06 eV without RPBE)"}, "reaction_energy_eV": {"rev-vdW-DF2": 0.25, "r²SCAN+rVV10": 0.26, "optB88-vdW": 0.24, "RPBE": 0.19, "range": "0.07 eV, 30% of their mean size (0.02 eV without RPBE)", "signs": "agree"}, "rates": {"about": "By transition-state theory, at kT/h over the highest in free energy of the top and the two sides, with no tunnelling, diffusion or count of equivalent paths. Where two fragments meet, a constant is per site, and is to be multiplied by both coverages. The adsorbate's atoms vibrate harmonically on a rigid slab, with imaginary modes and those under 50 cm⁻¹ raised to that, which understates the entropy of what is loosely bound.", "°C": [200, 300, 400], "forward": {"rev-vdW-DF2_zero_point_change_to_the_top_eV": -0.11, "rev-vdW-DF2_prefactor_over_the_top_at_300_°C_per_s": "7.9e+12", "log10_rate_constant_per_s": {"rev-vdW-DF2": [1.9, 3.9, 5.3], "r²SCAN+rVV10": [1.3, 3.4, 4.8], "optB88-vdW": [1.4, 3.5, 4.9], "RPBE": [1.6, 3.6, 5.1], "range": [0.6, 0.5, 0.5], "range_without_RPBE": [0.6, 0.5, 0.5]}}, "backward": {"rev-vdW-DF2_zero_point_change_to_the_top_eV": -0.12, "rev-vdW-DF2_prefactor_over_the_top_at_300_°C_per_s": "1.9e+12", "log10_rate_constant_per_s": {"rev-vdW-DF2": [4.1, 5.5, 6.5], "r²SCAN+rVV10": [3.6, 5.1, 6.1], "optB88-vdW": [3.5, 5.0, 6.1], "RPBE": [3.2, 4.7, 5.9], "range": [0.9, 0.8, 0.6], "range_without_RPBE": [0.6, 0.5, 0.4]}}}, "in_rev-vdW-DF2": {"apart": {"CHC(O)O*": "C to 3 Mo (×2); H to 1 Mo; O to 1 Mo (×2)", "O*": "O to 3 Mo", "CC(O)O*": "C to 4 Mo; C to 1 Mo; O to 1 Mo; O to 2 Mo", "OH*": "O to 2 Mo"}, "along_the_path": {"before": {"eV_against_the_top_on_the_structures_mesh": -0.97, "parting_C1–H2_Å": 1.15, "forming_H2–O6_Å": 2.28, "bonded": "C to 3 Mo; H to 1 Mo; C to 2 Mo; O to 1 Mo (×2); O to 3 Mo"}, "top": {"eV_against_the_top_on_the_structures_mesh": 0.0, "parting_C1–H2_Å": 1.53, "forming_H2–O6_Å": 1.25, "bonded": "C to 3 Mo (×2); H to 1 Mo; O to 1 Mo (×2); O to 3 Mo"}, "after": {"eV_against_the_top_on_the_structures_mesh": -0.83, "parting_C1–H2_Å": 3.96, "forming_H2–O6_Å": 0.97, "bonded": "C to 3 Mo (×2); O to 1 Mo (×2); O to 2 Mo"}}, "at_the_top": {"bonds_to_the_slab_Å": {"C1–Mo(s)": [2.15, 2.18, 2.27], "H2–Mo(s)": [2.01], "C3–Mo(s)": [2.54, 2.63, 2.67], "O4–Mo(s)": [2.0], "O5–Mo(s)": [2.02], "O6–Mo(s)": [2.11, 2.13, 2.24]}, "own_bonds_Å": {"C1–C3": 1.46, "C3–O4": 1.34, "C3–O5": 1.33, "H2–O6": 1.25}, "bader_charge_e": -2.57, "bader_charges_e": {"C1": -0.85, "H2": 0.41, "C3": 1.13, "O4": -1.06, "O5": -1.08, "O6": -1.12}, "work_function_eV": {"clean": 4.45, "with_it": 4.88}, "d_band_centre_of_the_bonded_atoms_when_clean_eV": -0.18, "largest_move_of_a_slab_atom_Å": 0.2, "wavenumbers_cm-1": "1483i 171 244 291 301 330 364 407 444 462 581 614 651 864 925 1127 1180 1421", "structure_Å": "C1 0.00 0.00 0.47; H2 0.44 1.30 1.15; C3 -0.84 -0.92 1.22; O4 -2.06 -0.59 1.68; O5 -0.42 -2.12 1.60; O6 0.99 2.43 1.12; Mo(s) -1.10 -0.62 -1.42; Mo(s) 1.81 -0.19 -0.67; Mo(s) -0.21 1.84 -0.67; Mo(s) -3.10 -1.30 0.12; Mo(s) -1.04 -3.28 0.07; Mo(s) 0.77 4.25 0.03; Mo(s) 2.77 2.17 0.02"}}, "run_times": ["a search for a fragment's poses with the learned potential PET-MAD (71 atoms): 438 s on 16 vCPUs (Intel Xeon).", "a search for a step's saddles with the learned potential PET-MAD (72 atoms): 1,014 s on 16 vCPUs (AMD EPYC).", "rev-vdW-DF2 search for a saddle and its ends in our DFT code, with the learned potential PET-MAD choosing the steps, 2 runs (72 atoms): 366 to 745 s each on 16 vCPUs (AMD EPYC).", "rev-vdW-DF2 relaxation of a slab in our DFT code (66 atoms): 29 s on 16 vCPUs (AMD EPYC).", "rev-vdW-DF2 single point on a slab in our DFT code, with a search for lower electronic states, 3 runs (66 to 72 atoms): 15 to 514 s each on 16 vCPUs (AMD EPYC, Intel Xeon).", "r²SCAN+rVV10 single point on a slab in our DFT code, with a search for lower electronic states, 2 runs (66 to 72 atoms): 109 to 160 s each on 16 vCPUs (AMD EPYC).", "optB88-vdW single point on a slab in our DFT code, with a search for lower electronic states, 2 runs (66 to 72 atoms): 31 to 58 s each on 16 vCPUs (AMD EPYC).", "RPBE single point on a slab in our DFT code, with a search for lower electronic states, 2 runs (66 to 72 atoms): 29 to 121 s each on 16 vCPUs (AMD EPYC, Intel Xeon).", "searches for saddles and their ends with a learned potential, and not DFT (72 atoms): 15 s on one shared H100.", "rev-vdW-DF2 force constants of an adsorbate by finite differences in our DFT code (72 atoms): 1,284 s on 16 vCPUs (Intel Xeon)."]}